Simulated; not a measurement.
{"formula": "PrRu3B2", "space_group": "P6/mmm", "property": "phonon-limited electrical resistivity", "method": {"name": "Harmonic phonons and their coupling to the electrons by linear response in r²SCAN, without spin–orbit coupling, and then the Boltzmann equation, whose result our own script scales to the converged plasma energy", "program": "our DFT code", "known_error": "In our tests it gave 0.35 to 1.6 times the measured resistivities of 37 compounds, and typically 0.85 times, but no crystal in those tests has 4f moments."}, "notes": ["The mesh of phonons stands for a supercell 11 Å wide. The electrons' smearing of 0.4 eV, with which the phonons were calculated, can hide a weak charge-density wave. For the sums over the Fermi surface, the phonons and their coupling were interpolated onto a much denser mesh.", "The resistivity that is given without an axis is the inverse of the conductivity's mean over directions, the mean free path is a mean too, and the plasma energy a root mean square.", "The mean free path isn't scaled to the converged plasma energy, and its convergence with the mesh for the Fermi surface wasn't checked. With an eighth of the points on the mesh for the Fermi surface, the resistivity comes out within 1%, and the wire's differs by under 1%. The full mesh's density of states is within 3% of the converged one. The phonons' own mesh wasn't refined.", "The 4f moments of Pr, which would scatter the carriers too, are left out.", "In our tests on 20 superconductors, λ in r²SCAN was typically 1.5 times the value inferred from experiment.", "The remaining notes are on the crystal's structure and ground state.", "Pr is calculated as trivalent, with its 4f electrons held in the core, so their moment and levels are left out. Its PAW file is pslibrary's, regenerated with an added f projector that was set by agreement with VASP."], "values": {"resistivity_300K_microohm_cm": 35, "resistivity_by_axis_300K_microohm_cm": {"a": 42, "c": 25}, "resistivity_rise_300K_percent_per_K": 0.37, "resistivity_77K_microohm_cm": 5.7, "resistivity_of_8nm_wire_along_best_of_three_axes_300K_microohm_cm": 31, "current_weighted_mean_free_path_300K_nm": 3.5, "drude_lifetime_300K_fs": 6.8, "electronic_thermal_conductivity_by_wiedemann_franz_300K_W_per_m_K": 21, "plasma_energy_eV": 4.5, "plasma_energy_by_axis_eV": {"a": 4.1, "c": 5.3}, "root_mean_square_fermi_speed_1e6_m_per_s": 0.42, "states_of_both_spins_at_fermi_level_per_eV_per_atom": 0.59, "electron_phonon_coupling_lambda": 0.63, "transport_electron_phonon_coupling": 0.69, "phonon_energy_below_which_half_of_the_transport_coupling_lies_meV": 16, "phonon_energy_below_which_half_of_the_resistivity_at_77K_lies_meV": 12}, "structure": {"cell": {"a": 5.555, "c": 3.034}, "sites": [["Pr", "1a", 0, 0, 0], ["Ru", "3g", 0.5, 0, 0.5], ["B", "2c", "1/3", "2/3", 0]], "relaxed_in": "r²SCAN", "starting_structure": "a measured one from the Crystallography Open Database"}, "ground_state": {"method": "r²SCAN", "program": "our DFT code", "energy_above_hull_meV_per_atom": 52, "magnetic_order_without_4f_moments": "none"}, "notes_on_the_results": {"notes": ["In μΩ cm, the resistivity is 1207 times the transport coupling, λ_tr, over the square of the plasma energy in eV, times 0.93 for how fully 300 K excites the phonons, and times 0.92 for the rest: the current favours the states that scatter least, and the bands change within kT of the Fermi level. The rise with temperature and the value at 77 K are by Ziman's formula, which at 77 K lay 10 to 80% above the full Boltzmann equation in our tests.", "The wire is a square one along c, the best of three directions at right angles, whose walls scatter every electron diffusely. Wires in other directions may differ: in our two tests on cubic metals, they gave up to 7% more in NiAl, and about twice as much in ReO₃."]}, "run_times": {"this_property": ["Our DFT code, r²SCAN single point, 2 runs (6 atoms): 5 s (1,296 k-points) and 6 s (128 k-points) on 4 vCPUs.", "Our DFT code, r²SCAN relaxation (6 atoms, 588 k-points, 4 steps): 8 s on 4 vCPUs (Intel Xeon 6975P-C).", "Our DFT code, r²SCAN DFPT electron–phonon coupling with its ground state, Boltzmann resistivity and Eliashberg equations (6 atoms, 432 k-points, 16-point q-mesh, 8,192-point fine k- and q-mesh): 9.6 min on 16 vCPUs (Intel Xeon).", "Together these used 2.6 vCPU-hours."]}}